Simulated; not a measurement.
{"formula": "SbO(AsO4)", "space_group": "P2_12_12_1", "property": "point defect", "of": {"defect": "F on O's site", "site": ["O", "4a", 0.0797, 0.8243, 0.0283]}, "method": {"name": "r²SCAN supercell at one k-point, searched from several starting structures in PBEsol, corrected for its size, and set against HSE06's band edges", "program": "VASP 6.6.1, with our DFT code for the band edges and the permittivity, and pydefect 0.10.1 for the correction", "known_error": "Twenty donors' levels were 0.15 eV from measured ones on average, but the seven deeper than 0.1 eV were 0.4 off and the worst 1.4; formation energies were 0.5 eV off for Schottky and Frenkel pairs, nearly all in halides, and a like calculation of neutral oxygen vacancies was 0.8 eV off."}, "notes": ["The remaining notes are on the crystal's structure and ground state.", "The gap in r²SCAN is typically 20 to 30% too narrow, by our tests."], "caution": "Some of these results are doubtful; see the notes after them.", "structure": {"cell": {"a": 4.923, "b": 8.789, "c": 9.215}, "sites": [["Sb", "4a", 0.1171, 0.152, 0.3972], ["As", "4a", 0.1069, 0.5291, 0.7879], ["O", "4a", 0.0503, 0.5011, 0.9675], ["O", "4a", 0.0797, 0.8243, 0.0283], ["O", "4a", 0.1778, 0.6123, 0.2454], ["O", "4a", 0.1869, 0.0201, 0.8061], ["O", "4a", 0.2226, 0.706, 0.7494]], "relaxed_in": "r²SCAN", "starting_structure": "a calculated one from the Materials Project"}, "values": {"host_band_gap_eV": 3.97, "stable_charges": [1, 0], "further_charges_may_be_stable": true, "transition_levels": [{"charges": "+1/0", "above_valence_band_eV": null, "below_conduction_band_eV": null}], "formation_energy_with_fermi_level_at_valence_band_top_eV": {"+1": -2.47, "0": null, "-1": 5.41}, "formation_energy_with_fermi_level_in_mid_gap_eV": -0.49, "growth_for_these_energies": {"favours_the_defect": "most", "chemical_potentials_from_elements_at_0_K_eV": {"F": -2.57, "O": -1.23}, "in_equilibrium_with": ["solid SbF₃ from the Materials Project", "solid AsOF from Alexandria"]}, "unpaired_electrons": {"+1": 0, "0": 1}}, "ground_state": {"method": "r²SCAN", "program": "our DFT code", "energy_above_hull_meV_per_atom": 0, "magnetic_order": "none"}, "notes_on_the_results": {"notes": ["Charges from +1 to −1 were calculated, in a supercell of 56 atoms whose images lie 9.8 Å apart. There, at one mean-value k-point, away from Γ, VASP relaxed 13 defect structures with PBEsol, and then, with r²SCAN, the best at each charge that the defect held. A relaxation stops, often at its first step in the second functional, once it is predicted to gain under 4 meV more in the first or 8 meV in the second, and that gain is counted. One that runs out of steps may have up to 50 meV left. The size correction (after Kumagai and Oba) uses a static permittivity of 6.5 to 8.4 by axis. Of three sites it is on the one that is lowest at a charge of +1, by 0.76 and 0.83 eV in PBEsol. Its other charges were started only there, and on another site its levels may differ. Of the five sites that O has, only three were calculated.", "Aligned by the mean electrostatic potential, HSE06's valence-band top lies 0.89 eV below r²SCAN's, and its conduction-band bottom 0.34 eV above r²SCAN's, whose gap is 2.74 eV with the supercell's settings. These values leave out spin–orbit coupling, which hardly changes the ground state's gap. Unless it is said below, a deep level stays put while those edges move, so its depth changes by that edge's shift.", "It isn't known whether the defect can turn negative.", "At a charge of +1, it has 2 Sb at 2.06 Å, where O had 2 Sb at 1.93 Å. At a charge of 0 the defect has the localised electron. 31% of its orbital is on one Sb, with 36% in all on four O nearby. The Sb's 5 bonds to O, of 1.91 to 1.98 Å, lengthen by between 0.04 and 0.10 Å, and its bond to F, of 2.05 Å, lengthens by 0.23 Å.", "At a charge of −1 it or the atoms near it can rearrange, but the best such structure that was found misses being stable by 0.46 eV where it comes nearest: it has 1 Sb at 1.93 Å, where O had 2 Sb at 1.93 Å (of which 1 Sb is now 2.57 Å away), and lies 0.7 Å off the site.", "The following capture's numbers are only for information, and aren't settled, since the energy of one of its two charges isn't. At a charge of 0 the defect can capture a hole from the valence-band top, which frees 3.45 eV. The atoms then move, by 2.6 amu^½ Å in mass-weighted distance, and give 1.16 eV to phonons, so the emission peaks at 2.29 eV. Of that relaxation, 0.34 eV is the correction for the cell's size, mostly for the ions' polarisation beyond it. The motion and its forces are only those within the cell. By the forces that set off that motion, the phonons' mean energy is 75 meV, and so the Huang–Rhys factor is 15. That makes the band 0.69 eV wide at half its height in the cold, and 0.73 eV at 300 K. The two states' parabolas cross 1.1 eV up, which is the classical barrier to capture without light. Any error in HSE06's gap passes into these energies.", "At a charge of −1 the extra electrons spread widely from each of the search's usual starting structures that settled in PBEsol, whose conduction band lies too low. So four distorted starting structures were relaxed again at a k-point where that band lies 0.69 eV higher. The lowest structure that kept those electrons localised was relaxed in r²SCAN at the usual k-point, and kept them there too.", "At a charge of 0 the electron is loosely trapped. In our tests such ones came out up to 1.1 eV deeper than in HSE06, so that charge's energy and levels aren't settled.", "These numbers aren't settled, and are only for information. With the Fermi level at the valence-band top, the formation energy came out at 0.98 eV at a charge of 0. A localised carrier's energy is from an orbital of the distorted cell without it, and moves with its band edge from r²SCAN to HSE06. Counted from the valence-band top, the runs put the level (+1/0) at 3.45 eV.", "F₂ and O₂ are taken as no richer than at 1000 K and 1 bar, and all else is at 0 K. With the Fermi level less than 2.47 eV above the valence-band top its energy is below zero, so it would form until it had pushed the Fermi level back.", "Only the nearest neighbours are listed, so longer bonds may be left out. HSE06 often makes so wide a gap too narrow, by a few tenths of an eV or, in the widest, by over 2 eV, so levels may lie further from one edge or both than is given, and one just inside the true gap may be missed. The edges' error also passes into the formation energies of charged states, and of those with a shallow or localised carrier.", "The remaining notes are on the crystal's structure and ground state.", "Only estimates put some other structures of this formula higher, so one may still be lower. They rest partly on a stored DFT result in our DFT code's r²SCAN+rVV10, shifted by a fit to the scale of our DFT code's r²SCAN, and partly on a structure that a learned potential relaxed, and DFT didn't."]}, "run_times": {"this_property": ["Our DFT code, r²SCAN single point (28 atoms, 24 k-points): 16 s on 4 vCPUs (AMD EPYC).", "Our DFT code, HSE06 single point with band energies (28 atoms, 45 k-points, bands at 1 k-point): 3.5 min on 16 vCPUs (AMD EPYC).", "Our DFT code, r²SCAN single point with band energies (28 atoms, 54 k-points, bands at 4 k-points): 37 s on 4 vCPUs (AMD EPYC).", "Our DFT code, r²SCAN DFPT Γ-point phonons, permittivity and Born charges with their ground state (28 atoms, 54 k-points, further k-points of its own for the field's response): 2.5 min on 16 vCPUs (AMD EPYC).", "pydefect, finite-size charge corrections, 19 runs: 2 to 4 s each on 4 vCPUs (AMD EPYC), summing to 54 s.", "Its runs, timed or not, include those on the perfect crystal, and any on an element, but not those behind its hull of competing phases."]}}